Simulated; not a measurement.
{"formula": "Ca8Rh3Pt2", "space_group": "Cmmm", "property": "plasma frequency and Fermi velocity", "method": {"name": "r²SCAN", "program": "The DFT code and BoltzTraP2 26.3.1", "known_error": "In our tests on 28 metals, its plasma frequencies missed the measured ones by 13% in the median and were mostly too high, most of all in the magnets Fe and FeSn, at 1.7 and 2.6 times the measured."}, "notes": ["BoltzTraP2 interpolated the bands from 803 irreducible k-points. The sums over the Fermi surface are at 300 K, without spin–orbit coupling. The plasma frequency is Drude's, unscreened. All electrons are taken to have one mean free path λ, which isn't calculated. Correlations that make electrons heavier are left out."], "structure": {"cell": {"a": 9.713, "b": 13.856, "c": 4.863}, "sites": [["Ca", "4i", 0, 0.1209, 0], ["Ca", "4i", 0, 0.3773, 0], ["Ca", "8q", 0.2486, 0.3785, 0.5], ["Rh", "2c", 0.5, 0, 0.5], ["Rh", "4g", 0.2578, 0, 0], ["Pt", "4j", 0, 0.2497, 0.5]], "relaxed_in": "r²SCAN", "starting_structure": "a calculated one from the Alexandria database"}, "values": {"plasma_frequency_eV": 2.48, "rms_fermi_velocity_1e5_m_per_s": 3.17, "resistivity_times_mean_free_path_1e-16_ohm_m2": 28.3, "lowest_plasma_frequency_eV": 2.28, "highest_plasma_frequency_eV": 2.64, "resistivity_times_mean_free_path_along_best_axis_1e-16_ohm_m2": 26.4, "resistivity_times_mean_free_path_along_worst_axis_1e-16_ohm_m2": 32.0}, "ground_state": {"method": "r²SCAN", "program": "dft", "energy_above_hull_meV_per_atom": 79, "magnetic_order": "none"}, "notes_on_the_results": {"notes": ["The plasma frequency is 2.64 eV along c, 2.50 along b and 2.28 along a, with a root mean square of 2.48. On their own k-mesh, these sums have 0.59 states per eV and atom at the Fermi level.", "The resistivity times λ is 26.4 × 10⁻¹⁶ Ω m² along c, 27.2 along b and 32.0 along a, with a harmonic mean of 28.3."]}, "run_times": {"this_property": ["r²SCAN single point with band energies, 7 runs (13 atoms, 128 k-points): from 9 s (bands at 48 k-points) to 44 s (bands at 803 k-points) on 16 vCPUs, summing to 3.4 min.", "BoltzTraP2, band interpolation and Boltzmann transport, 4 runs (13 atoms): from 3 s (6 bands, 48 irreducible k-points) to 7 s (7 bands, 803 irreducible k-points) on 4 vCPUs (AMD EPYC), summing to 17 s.", "Together these used 55 vCPU-minutes."]}}